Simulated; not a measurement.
{"material": "amorphous SiO₂/largely crystalline HfO₂ with an oxide layer of 75% Gd and 25% Ca", "family": "dipole layers between amorphous silica and largely crystalline hafnia", "design": {"dopant": "Gd", "codopant": "Ca", "share": 25}, "added_cations_1e14_per_cm2": {"Ca": 1.81, "Gd": 5.44}, "method": "Learned potentials made this structure. NEP89 quenched the two films, and PET-MAD relaxed them, and then, with every mass set to 25 u, melted the middle of the stack at 5000 K, held it at 3200 K for 4.5 ps, cooled it to 1400 K in 9 ps and then to 100 K, and relaxed it. r²SCAN in VASP at 420 eV (PAW, Γ point, dipole correction) then relaxed it for up to 12 steps, towards 0.12 eV/Å. Atoms tagged 0 stayed where the potentials put them, and those tagged 2 moved as one body. A threshold shift is the vacuum step of a blank, which is the same stack with a layer of HfO₂, less this stack's. The learned potential is poor for open 4f shells, so it melted Y in place of Gd, and only the DFT relaxation tells the two apart. There Gd is trivalent, with its 4f electrons held in the core, so their levels are left out of the gap. Our DFT code has no PAW file of Eu, Gd or Yb with 4f in the core, so VASP calculated these cells. The undoped ones are our DFT code's.", "check_against_measurements": "This method missed its check: for six elements, differences between mean shifts were 0.32 V off, where 0.25 was allowed and predicting no change gives 0.44. That supports a large change's direction, and not its size. The other quantities are unchecked. No measured shift was compared for Ca. Measured with Gd alone, in other stacks: about −0.35 V from a cap of unknown dose, though +0.11 V without the gate's silicon overlayer (Caraveo-Frescas et al., Applied Physics Letters, 2012).", "limits": "There is no silicon channel, gate metal or fixed charge, and the layer was put at the interface by hand. The potentials have no explicit long-range electrostatics. PET-MAD's energies favour large dipoles more than r²SCAN's do, so it probably exaggerates differences between layers. The slab's free faces can set its gap. The melt's height is fixed by an assumed volume for each oxide, which the added thickness mostly repeats.", "note": "This is one small glass. Its step scatters from glass to glass by 0.6 to 1.2 V, depending on the layer, so only the mean of many is a prediction. A state's shares are of its weight inside VASP's PAW spheres, and another division would give other shares.", "zero_of_the_shifts": "The blank only adds HfO₂ to HfO₂, which should shift nothing, yet its vacuum step lies 0.26 ± 0.05 V from that of the stack with no layer, for an unknown cause. So the zero of these shifts is unsure by about that much, and those from the blank were mostly more negative than the measured ones.", "threshold_shift_of_all_cells_V": {"mean": -0.67, "standard_error": 0.079, "cells": 127, "mean_from_the_stack_with_no_layer": -0.409}, "r2SCAN": {"vacuum_step_hafnia_less_silica_eV": -0.905, "slab_gap_eV": 3.909, "highest_filled_state_shares": {"O": 0.9, "Si": 0.0, "Hf": 0.01, "Ca": 0.0, "Gd": 0.09}, "lowest_empty_state_shares": {"O": 0.14, "Si": 0.0, "Hf": 0.86, "Ca": 0.0, "Gd": 0.0}, "threshold_shift_V": -0.101, "largest_force_left_eV_per_angstrom": 0.115, "dopants": {"Ca": {"effective_coordination_number": 4.06, "oxygen_bond_angstrom": 2.311, "share_of_its_oxygens_on_Si": 1.0, "share_of_its_oxygens_on_Hf": 0.0}, "Gd": {"effective_coordination_number": 4.98, "oxygen_bond_angstrom": 2.294, "share_of_its_oxygens_on_Si": 0.41, "share_of_its_oxygens_on_Hf": 0.64}}, "Si_O_Si_bridges": 42, "oxygens_on_one_Si": 12, "O_O_bonds": 0}, "structure_from_the_learned_potentials": {"cell_angstrom": [10.5, 10.5, 29.0], "elements": "O Si O Si O O O O O O Si O Si O O O O Si O Si O O O Si O O Si O O O O Si Si Si O O Si O Si O O O O O O O Si Si Si O Si O Si Si O Si O O O O Si O Si Si O O O O O O Si O O Hf O O Hf Hf Hf Hf O Hf O O Hf O Hf Hf Hf Hf O Hf O O O Hf O O Hf Hf O O O O O O O O O O O Hf Hf O O O O O Hf O Hf Hf O Hf Hf O O O Hf O O O O O O O Hf O O O O O O O O Ca O O O O Gd O O O O Gd Ca O Gd Gd O Gd Gd", "tags": "0111001110100100101001000110011000001110001100011101000001111011111110112112122221121222211112211221122221221212112122212112111222211211111212111111111111111111111", "positions_angstrom": [[3.092, 1.121, 7.59], [0.78, 7.085, 12.071], [5.348, 5.829, 9.78], [5.343, 9.436, 10.308], [2.183, 6.984, 5.799], [3.866, 6.94, 7.84], [1.707, 2.242, 9.53], [0.064, 6.548, 10.682], [3.167, 10.485, 11.913], [9.058, 6.115, 8.508], [2.535, 9.45, 10.818], [5.565, 9.463, 7.432], [1.804, 0.98, 8.556], [2.162, 6.24, 12.453], [3.583, 2.873, 5.776], [0.832, 9.074, 6.438], [9.727, 2.8, 10.39], [8.568, 6.41, 6.998], [1.886, 10.181, 9.538], [7.041, 9.083, 7.994], [3.903, 4.361, 8.073], [1.453, 8.531, 11.605], [1.005, 6.893, 8.111], [4.42, 4.039, 6.559], [9.868, 6.897, 6.109], [6.515, 5.437, 12.14], [5.841, 1.755, 10.693], [9.535, 0.22, 5.43], [8.294, 2.97, 8.059], [1.527, 5.112, 16.254], [3.892, 8.64, 10.232], [8.001, 0.454, 5.962], [0.483, 0.132, 6.164], [3.167, 1.306, 5.985], [6.786, 10.088, 5.224], [8.024, 4.979, 6.375], [2.694, 5.03, 11.482], [5.321, 3.221, 10.347], [8.772, 2.531, 15.032], [7.524, 7.674, 7.24], [7.779, 2.079, 5.784], [0.487, 0.898, 7.611], [6.683, 8.855, 9.58], [5.429, 7.173, 14.52], [7.997, 10.326, 7.492], [5.934, 3.531, 6.766], [3.774, 6.914, 6.195], [8.252, 2.971, 9.697], [4.621, 0.107, 12.676], [6.264, 8.471, 16.464], [7.532, 3.424, 6.708], [1.495, 3.893, 11.474], [3.947, 5.738, 8.946], [5.308, 9.598, 5.835], [4.627, 8.132, 5.484], [0.841, 7.464, 6.587], [4.285, 0.281, 5.418], [7.416, 1.697, 10.302], [5.525, 9.37, 11.964], [10.309, 6.84, 13.321], [0.722, 3.353, 10.119], [4.343, 5.45, 5.731], [0.058, 6.063, 9.132], [5.996, 4.684, 10.8], [7.55, 4.321, 10.217], [7.804, 8.935, 14.551], [1.724, 1.59, 16.133], [2.729, 5.735, 9.995], [4.454, 0.13, 14.232], [1.712, 0.873, 5.353], [6.884, 7.716, 15.124], [7.446, 3.1, 14.251], [3.784, 3.166, 21.769], [6.51, 8.33, 18.495], [8.294, 1.354, 19.97], [8.984, 8.413, 23.723], [1.512, 8.563, 17.847], [10.281, 3.162, 23.352], [2.37, 8.414, 22.251], [5.033, 3.162, 23.353], [6.505, 10.162, 21.961], [6.775, 1.301, 17.937], [5.262, 1.682, 19.467], [9.034, 6.661, 21.766], [9.269, 9.95, 19.586], [8.984, 1.415, 23.723], [10.281, 6.661, 23.351], [10.282, 10.161, 23.352], [7.618, 1.412, 22.248], [1.225, 4.822, 18.44], [2.643, 8.538, 20.012], [3.943, 3.157, 19.721], [9.704, 1.355, 14.408], [9.033, 10.161, 21.766], [3.735, 8.415, 23.727], [6.447, 5.056, 18.204], [10.098, 5.92, 17.817], [3.735, 4.919, 23.728], [2.369, 4.915, 22.252], [3.81, 6.716, 19.664], [10.416, 8.211, 19.365], [0.925, 4.912, 23.774], [3.735, 1.415, 23.726], [8.985, 4.914, 23.724], [1.256, 6.664, 21.963], [5.042, 6.746, 18.021], [9.035, 3.162, 21.765], [6.178, 8.411, 23.772], [8.01, 9.985, 17.983], [6.506, 3.162, 21.963], [2.856, 10.245, 17.967], [5.032, 10.161, 23.353], [1.608, 1.513, 18.046], [7.672, 6.665, 18.189], [6.177, 1.412, 23.774], [7.444, 3.257, 18.289], [1.256, 3.162, 21.964], [1.256, 10.164, 21.963], [7.619, 4.912, 22.248], [5.461, 10.077, 18.231], [2.368, 1.414, 22.252], [9.229, 6.564, 19.568], [7.914, 8.408, 20.109], [7.618, 8.413, 22.248], [4.034, 10.173, 19.682], [2.588, 4.916, 20.155], [9.733, 3.913, 15.063], [3.784, 10.164, 21.768], [5.032, 6.662, 23.352], [6.505, 6.662, 21.961], [3.784, 6.665, 21.768], [7.825, 4.951, 20.118], [5.133, 8.359, 20.002], [0.927, 8.413, 23.776], [0.272, 0.018, 18.368], [2.644, 1.39, 20.074], [9.017, 3.3, 19.645], [0.124, 2.908, 18.439], [10.379, 4.901, 20.03], [0.927, 1.412, 23.776], [5.448, 1.464, 16.498], [6.177, 4.911, 23.774], [7.912, 6.434, 15.235], [5.087, 4.819, 19.649], [5.151, 0.499, 9.9], [4.891, 6.911, 12.423], [2.284, 6.626, 18.301], [2.936, 8.159, 16.34], [3.502, 4.079, 14.723], [0.1, 8.476, 16.392], [10.129, 6.401, 15.686], [8.246, 1.669, 16.382], [2.747, 3.304, 18.119], [5.509, 4.551, 16.535], [5.437, 1.476, 12.265], [9.156, 10.139, 15.718], [8.277, 5.116, 13.372], [4.179, 4.755, 11.919], [1.484, 3.326, 14.974], [4.388, 9.813, 16.213], [0.538, 4.526, 9.04], [5.349, 2.971, 14.97], [3.764, 5.995, 16.058]]}, "structure_after_r2SCAN": {"cell_angstrom": [10.5, 10.5, 29.0], "elements": "O Si O Si O O O O O O Si O Si O O O O Si O Si O O O Si O O Si O O O O Si Si Si O O Si O Si O O O O O O O Si Si Si O Si O Si Si O Si O O O O Si O Si Si O O O O O O Si O O Hf O O Hf Hf Hf Hf O Hf O O Hf O Hf Hf Hf Hf O Hf O O O Hf O O Hf Hf O O O O O O O O O O O Hf Hf O O O O O Hf O Hf Hf O Hf Hf O O O Hf O O O O O O O Hf O O O O O O O O Ca O O O O Gd O O O O Gd Ca O Gd Gd O Gd Gd", "tags": "0111001110100100101001000110011000001110001100011101000001111011111110112112122221121222211112211221122221221212112122212112111222211211111212111111111111111111111", "positions_angstrom": [[3.092, 1.121, 7.59], [0.815, 7.151, 12.031], [5.379, 5.892, 9.719], [5.38, 9.558, 10.306], [2.183, 6.984, 5.799], [3.866, 6.94, 7.84], [1.738, 2.255, 9.52], [0.081, 6.594, 10.664], [3.169, 10.594, 11.889], [9.058, 6.115, 8.508], [2.577, 9.512, 10.818], [5.565, 9.463, 7.432], [1.804, 0.98, 8.556], [2.168, 6.273, 12.43], [3.583, 2.873, 5.776], [0.832, 9.074, 6.438], [9.773, 2.763, 10.378], [8.568, 6.41, 6.998], [1.901, 10.183, 9.523], [7.041, 9.083, 7.994], [3.903, 4.361, 8.073], [1.511, 8.579, 11.59], [1.005, 6.893, 8.111], [4.42, 4.039, 6.559], [9.868, 6.897, 6.109], [6.534, 5.584, 12.045], [5.845, 1.874, 10.593], [9.535, 0.22, 5.43], [8.294, 2.97, 8.059], [1.574, 5.229, 16.228], [3.952, 8.713, 10.264], [8.001, 0.454, 5.962], [0.483, 0.132, 6.164], [3.167, 1.306, 5.985], [6.786, 10.088, 5.224], [8.024, 4.979, 6.375], [2.718, 5.03, 11.507], [5.412, 3.357, 10.202], [8.834, 2.817, 14.932], [7.524, 7.674, 7.24], [7.779, 2.079, 5.784], [0.487, 0.898, 7.611], [6.704, 8.928, 9.588], [5.571, 7.611, 14.297], [7.997, 10.326, 7.492], [5.934, 3.531, 6.766], [3.774, 6.914, 6.195], [8.309, 2.987, 9.696], [4.628, 0.311, 12.627], [6.397, 8.686, 16.371], [7.532, 3.424, 6.708], [1.503, 3.905, 11.492], [3.947, 5.738, 8.946], [5.308, 9.598, 5.835], [4.627, 8.132, 5.484], [0.841, 7.464, 6.587], [4.285, 0.281, 5.418], [7.432, 1.747, 10.292], [5.57, 9.591, 11.952], [10.325, 6.97, 13.264], [0.754, 3.353, 10.131], [4.343, 5.45, 5.731], [0.058, 6.071, 9.132], [6.12, 4.786, 10.705], [7.68, 4.382, 10.219], [7.995, 9.256, 14.511], [1.81, 1.722, 16.084], [2.751, 5.732, 10.012], [4.488, 0.479, 14.177], [1.712, 0.873, 5.353], [7.01, 8.035, 14.983], [7.526, 3.311, 14.087], [3.955, 3.367, 21.644], [6.654, 8.525, 18.379], [8.435, 1.556, 19.861], [9.155, 8.614, 23.599], [1.655, 8.758, 17.793], [10.452, 3.362, 23.227], [2.541, 8.615, 22.126], [5.204, 3.363, 23.228], [6.676, 10.363, 21.837], [6.9, 1.51, 17.826], [5.398, 1.882, 19.36], [9.204, 6.862, 21.641], [9.396, 10.15, 19.471], [9.155, 1.616, 23.599], [10.452, 6.862, 23.227], [10.453, 10.362, 23.228], [7.789, 1.613, 22.123], [1.343, 4.992, 18.384], [2.787, 8.721, 19.895], [4.095, 3.356, 19.612], [9.919, 1.754, 14.337], [9.204, 10.362, 21.642], [3.906, 8.616, 23.602], [6.578, 5.257, 18.048], [10.229, 6.102, 17.781], [3.906, 5.119, 23.603], [2.54, 5.116, 22.127], [3.968, 6.906, 19.549], [10.531, 8.411, 19.259], [1.096, 5.113, 23.649], [3.906, 1.616, 23.601], [9.156, 5.114, 23.6], [1.427, 6.865, 21.838], [5.191, 6.948, 17.919], [9.206, 3.363, 21.64], [6.349, 8.612, 23.647], [8.165, 10.204, 17.859], [6.677, 3.362, 21.838], [3.002, 10.433, 17.891], [5.203, 10.362, 23.228], [1.761, 1.703, 17.992], [7.815, 6.864, 18.068], [6.348, 1.612, 23.65], [7.568, 3.465, 18.19], [1.426, 3.363, 21.84], [1.427, 10.365, 21.839], [7.79, 5.113, 22.123], [5.624, 10.282, 18.152], [2.539, 1.614, 22.127], [9.352, 6.765, 19.478], [8.049, 8.616, 19.991], [7.789, 8.613, 22.124], [4.191, 10.369, 19.574], [2.743, 5.106, 20.052], [9.719, 4.237, 15.031], [3.955, 10.364, 21.643], [5.203, 6.862, 23.227], [6.676, 6.862, 21.836], [3.955, 6.866, 21.643], [7.965, 5.161, 20.005], [5.267, 8.553, 19.879], [1.098, 8.613, 23.651], [0.418, 0.226, 18.304], [2.803, 1.592, 19.972], [9.144, 3.506, 19.538], [0.266, 3.087, 18.374], [10.508, 5.092, 19.956], [1.098, 1.612, 23.651], [5.552, 1.676, 16.432], [6.348, 5.112, 23.649], [7.962, 6.704, 15.102], [5.227, 5.005, 19.493], [5.159, 0.6, 9.82], [4.851, 6.988, 12.359], [2.442, 6.782, 18.196], [3.012, 8.336, 16.265], [3.505, 4.235, 14.668], [0.233, 8.684, 16.365], [10.167, 6.604, 15.658], [8.319, 1.916, 16.247], [2.88, 3.496, 18.03], [5.608, 4.729, 16.416], [5.393, 1.682, 12.152], [9.405, 10.426, 15.662], [8.345, 5.371, 13.27], [4.191, 4.729, 11.944], [1.454, 3.435, 14.875], [4.503, 9.977, 16.109], [0.543, 4.536, 9.064], [5.383, 3.112, 14.807], [3.745, 6.096, 16.061]]}, "run_times": ["melt and quench of 2 cells with the learned potential PET-MAD, 64 runs (163 atoms): 2,271 to 5,568 s each on 4 vCPUs (AMD EPYC, Intel Xeon).", "r²SCAN relaxation in VASP, 127 runs (163 atoms): 936 to 10,244 s each on 16 vCPUs (AMD EPYC, Intel Xeon).", "HSE06 single point in VASP, 4 runs (163 atoms): 1,462 to 2,427 s each on 16 vCPUs (AMD EPYC, Intel Xeon)."]}